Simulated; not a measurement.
{"formula": "Sc3As2", "space_group": "Pnma", "property": "phonon spectrum", "method": {"name": "harmonic phonons by finite displacements in r²SCAN", "program": "The DFT code for the forces and phonopy 4.13 for the interpolation, with our own scripts for the force constants and sums", "known_error": "In our tests on crystals that r²SCAN makes metals without moments, the entropy at 298 K was typically 2% from the measured one and at worst 13% too low (13 crystals), the highest optical frequency at Γ, without any longitudinal shift, typically 4% and at worst 14% (14), and the zone's boundary wasn't tested."}, "notes": ["The force constants are from frozen waves at 12 distinct wavevectors, on a superlattice that is at least 14 Å across.", "The k-mesh stands for a supercell 43 Å across, and not the 48 or more that we aim at in a metal, to keep within our limits on one calculation's memory and time.", "The electrons are smeared by 0.15 eV, which weakens any anomaly that comes from the Fermi surface.", "The sums over the modes are given whether or not the crystal survives to each temperature, and leave out anharmonicity, thermal expansion and the electrons' part.", "The k-points can move a metal's low modes far: in our tests a denser mesh raised one by half in one metal, and made a large imaginary one real in another.", "An instability that the Fermi surface causes between the calculated wavevectors could be missed, as could a weak one to a uniform strain.", "The Debye temperature is that of a Debye spectrum with the same mean frequency, and can lie far from the usual one, which rests on the sound waves.", "The dispersion's lines are in the reciprocal axes of the conventional cell, and run from Γ up to the wave that doubles the primitive cell. A point with * is interpolated, which is least sure for the lowest branches, and can make a real mode imaginary.", "Wavevectors q are in the reciprocal axes of the conventional cell."], "caution": "The crystal's structure or ground state is in some doubt; see the notes after the results.", "values": {"has_imaginary_modes": false, "highest_frequency_cm-1": 285, "optical_frequencies_at_gamma_cm-1": [72, 73, 78, 83, 103, 106, 106, 119, 121, 125, 126, 127, 133, 140, 143, 145, 160, 160, 161, 161, 163, 174, 179, 180, 184, 194, 196, 196, 199, 201, 203, 203, 207, 211, 215, 217, 218, 224, 226, 226, 227, 235, 236, 238, 239, 248, 252, 252, 253, 255, 264, 267, 268, 270, 275, 281, 285], "frequencies_at_zone_boundary_cm-1": {"q = (0, 0, 1/2)": [38, 38, 42, 42, 65, 65, 96, 96, 110, 110, 111, 111, 124, 124, 129, 129, 145, 145, 155, 155, 161, 161, 169, 169, 174, 174, 181, 181, 194, 194, 199, 199, 202, 202, 206, 206, 210, 210, 218, 218, 225, 225, 227, 227, 236, 236, 237, 237, 249, 249, 255, 255, 259, 259, 270, 270, 270, 270, 284, 284], "q = (1/2, 0, 1/2)": [70, 70, 83, 83, 85, 85, 98, 98, 107, 107, 119, 119, 128, 128, 131, 131, 132, 132, 136, 136, 155, 155, 160, 160, 166, 166, 181, 181, 195, 195, 195, 195, 195, 195, 210, 210, 216, 216, 224, 224, 228, 228, 230, 230, 243, 243, 246, 246, 246, 246, 247, 247, 260, 260, 264, 264, 273, 273, 277, 277], "q = (1/2, 0, 0)": [73, 73, 82, 82, 86, 86, 100, 100, 104, 104, 114, 114, 123, 123, 124, 124, 141, 141, 146, 146, 150, 150, 162, 162, 167, 167, 184, 184, 187, 187, 194, 194, 198, 198, 210, 210, 217, 217, 224, 224, 226, 226, 231, 231, 242, 242, 245, 245, 246, 246, 249, 249, 260, 260, 264, 264, 273, 273, 277, 277], "q = (1/2, 1/2, 1/2)": [101, 101, 101, 101, 122, 122, 122, 122, 130, 130, 130, 130, 134, 134, 134, 134, 147, 147, 147, 147, 160, 160, 160, 160, 183, 183, 183, 183, 186, 186, 186, 186, 196, 196, 196, 196, 211, 211, 211, 211, 227, 227, 227, 227, 238, 238, 238, 238, 247, 247, 247, 247, 258, 258, 258, 258, 278, 278, 278, 278], "q = (1/2, 1/2, 0)": [101, 101, 101, 101, 122, 122, 122, 122, 128, 128, 128, 128, 135, 135, 135, 135, 147, 147, 147, 147, 159, 159, 159, 159, 183, 183, 183, 183, 187, 187, 187, 187, 195, 195, 195, 195, 211, 211, 211, 211, 226, 226, 226, 226, 239, 239, 239, 239, 246, 246, 246, 246, 259, 259, 259, 259, 277, 277, 277, 277], "q = (0, 1/2, 0)": [105, 105, 109, 109, 112, 112, 121, 121, 127, 127, 131, 131, 132, 132, 137, 137, 139, 139, 148, 148, 151, 151, 173, 173, 175, 175, 179, 179, 186, 186, 191, 191, 196, 196, 198, 198, 206, 206, 214, 214, 216, 216, 224, 224, 241, 241, 244, 244, 247, 247, 252, 252, 254, 254, 257, 257, 261, 261, 282, 282], "q = (0, 1/2, 1/2)": [107, 107, 107, 107, 113, 113, 120, 120, 128, 128, 128, 128, 136, 136, 137, 137, 141, 141, 148, 148, 149, 149, 173, 173, 175, 175, 180, 180, 187, 187, 188, 188, 194, 194, 202, 202, 207, 207, 212, 212, 215, 215, 224, 224, 243, 243, 244, 244, 244, 244, 253, 253, 255, 255, 258, 258, 261, 261, 282, 282]}, "dispersion_cm-1": {"(ζ, 0, 0)": {"ζ = 0": [0, 0, 0, 72, 73, 78, 83, 103, 106, 106, 119, 121, 125, 126, 127, 133, 140, 143, 145, 160, 160, 161, 161, 163, 174, 179, 180, 184, 194, 196, 196, 199, 201, 203, 203, 207, 211, 215, 217, 218, 224, 226, 226, 227, 235, 236, 238, 239, 248, 251, 252, 253, 255, 264, 267, 268, 270, 275, 281, 285], "ζ = 1/4*": [39, 45, 60, 76, 79, 85, 94, 96, 110, 111, 112, 116, 121, 126, 130, 134, 136, 145, 146, 147, 155, 158, 160, 162, 170, 175, 181, 187, 188, 195, 196, 196, 197, 200, 208, 209, 212, 216, 219, 221, 224, 230, 232, 233, 233, 234, 241, 244, 247, 248, 251, 254, 255, 263, 266, 267, 268, 275, 278, 282], "ζ = 1/2": [73, 73, 82, 82, 86, 86, 100, 100, 104, 104, 114, 114, 123, 123, 124, 124, 141, 141, 146, 146, 150, 150, 162, 162, 167, 167, 184, 184, 187, 187, 194, 194, 198, 198, 210, 210, 217, 217, 224, 224, 226, 226, 231, 231, 242, 242, 245, 245, 246, 246, 249, 249, 260, 260, 264, 264, 273, 273, 277, 277]}, "(0, ζ, 0)": {"ζ = 0": [0, 0, 0, 72, 73, 78, 83, 103, 106, 106, 119, 121, 125, 126, 127, 133, 140, 143, 145, 160, 160, 161, 161, 163, 174, 179, 180, 184, 194, 196, 196, 199, 201, 203, 203, 207, 211, 215, 217, 218, 224, 226, 226, 227, 235, 236, 238, 239, 248, 251, 252, 253, 255, 264, 267, 268, 270, 275, 281, 285], "ζ = 1/4": [77, 79, 87, 95, 96, 98, 112, 114, 119, 121, 125, 128, 129, 130, 137, 141, 142, 149, 150, 151, 151, 155, 157, 158, 173, 178, 180, 182, 183, 187, 190, 193, 194, 198, 199, 202, 209, 212, 215, 215, 222, 230, 230, 232, 237, 238, 239, 241, 244, 247, 254, 256, 257, 258, 260, 264, 265, 268, 280, 284], "ζ = 1/2": [105, 105, 109, 109, 112, 112, 121, 121, 127, 127, 131, 131, 132, 132, 137, 137, 139, 139, 148, 148, 151, 151, 173, 173, 175, 175, 179, 179, 186, 186, 191, 191, 196, 196, 198, 198, 206, 206, 214, 214, 216, 216, 224, 224, 241, 241, 244, 244, 247, 247, 252, 252, 254, 254, 257, 257, 261, 261, 282, 282]}, "(0, 0, ζ)": {"ζ = 0": [0, 0, 0, 72, 73, 78, 83, 103, 106, 106, 119, 121, 125, 126, 127, 133, 140, 143, 145, 160, 160, 161, 161, 163, 174, 179, 180, 184, 194, 196, 196, 199, 201, 203, 203, 207, 211, 215, 217, 218, 224, 226, 226, 227, 235, 236, 238, 239, 248, 251, 252, 253, 255, 264, 267, 268, 270, 275, 281, 285], "ζ = 1/4*": [20, 21, 33, 56, 62, 86, 92, 97, 104, 104, 116, 120, 123, 125, 127, 132, 141, 145, 150, 159, 161, 161, 163, 166, 174, 177, 179, 184, 194, 195, 199, 199, 200, 203, 204, 207, 211, 213, 217, 218, 224, 226, 226, 227, 235, 236, 237, 238, 248, 250, 253, 255, 256, 262, 268, 269, 270, 273, 282, 285], "ζ = 1/2": [38, 38, 42, 42, 65, 65, 96, 96, 110, 110, 111, 111, 124, 124, 129, 129, 145, 145, 155, 155, 161, 161, 169, 169, 174, 174, 181, 181, 194, 194, 199, 199, 202, 202, 206, 206, 210, 210, 218, 218, 225, 225, 227, 227, 236, 236, 237, 237, 249, 249, 255, 255, 259, 259, 270, 270, 270, 270, 284, 284]}}, "density_of_states": {"bin_width_cm-1": 20, "percent_of_modes": [0, 0, 1, 2, 4, 9, 11, 9, 7, 13, 9, 11, 13, 8, 2]}, "mean_frequency_cm-1": 185, "mean_frequency_by_element_cm-1": {"Sc": 199, "As": 164}, "debye_temperature_of_the_mean_frequency_K": 355, "widest_gap_cm-1": 0, "zero_point_energy_meV_per_atom": 34.4, "vibrational_free_energy_meV_per_atom": {"50 K": 34, "100 K": 32, "200 K": 16, "298 K": -10, "600 K": -134, "1000 K": -356}, "vibrational_entropy_J_per_K_mol_atoms": {"50 K": 1.9, "100 K": 8.5, "200 K": 21.2, "298 K": 30.1, "600 K": 46.9, "1000 K": 59.5}, "isochoric_heat_capacity_J_per_K_mol_atoms": {"50 K": 5.1, "100 K": 14.4, "200 K": 21.4, "298 K": 23.2, "600 K": 24.5, "1000 K": 24.8}, "isochoric_specific_heat_at_298_K_J_per_g_K": 0.408, "mean_on_site_force_constant_N_per_m": {"Sc": 113, "As": 133}, "rms_displacement_along_one_axis_at_298_K_Å": {"Sc": 0.08, "As": 0.077}, "rms_displacement_along_one_axis_at_0_K_Å": {"Sc": 0.046, "As": 0.04}, "rms_displacement_by_axis_at_298_K_Å": {"Sc": {"a": 0.079, "b": 0.082, "c": 0.078}, "As": {"a": 0.082, "b": 0.071, "c": 0.077}}}, "structure": {"cell": {"a": 7.141, "b": 3.878, "c": 14.774}, "sites": [["Sc", "4c", 0.0038, 0.25, 0.1039], ["Sc", "4c", 0.1629, 0.25, 0.7245], ["Sc", "4c", 0.362, 0.25, 0.9309], ["As", "4c", 0.1225, 0.25, 0.2941], ["As", "4c", 0.2539, 0.25, 0.5436]], "relaxed_in": "r²SCAN", "starting_structure": "a calculated one from the Materials Project"}, "ground_state": {"method": "r²SCAN", "program": "dft", "energy_above_hull_meV_per_atom": 0, "magnetic_order": "none"}, "notes_on_the_results": {"notes": ["The zone's boundary is listed only where a wave doubles the cell. The softest mode there has 54% of its kinetic energy on As and 46% on Sc, and moves the atoms mostly along a.", "The spectrum has no gap wider than 6 cm⁻¹.", "The remaining notes are on the crystal's structure and ground state.", "Learned potentials relaxed some other structures of this formula and put them higher, and DFT didn't calculate them, so one may still be lower."]}, "run_times": {"this_property": ["r²SCAN single point, 115 runs: from 44 s (20 atoms, 192 k-points) to 13 min (80 atoms, 48 k-points) on 16 vCPUs, summing to 8.4 h.", "phonopy, phonon spectrum and thermal properties from given force constants (20 atoms): 2 s on 4 vCPUs (Intel Xeon).", "phonopy, phonon density of states from given force constants (20 atoms): 2 s on 4 vCPUs (Intel Xeon).", "phonopy, phonon dispersion from given force constants (20 atoms): 2 s on 4 vCPUs (Intel Xeon).", "Together these used 134 vCPU-hours."]}}